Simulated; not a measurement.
{"fragment": "CoH(PF3)3", "formula": "CoP3HF9", "face": "CoSi₂(110)", "about": "Part of a network of reactions for the thermal atomic layer deposition of CoSi2 on itself. The slab was cut from the crystal at rev-vdW-DF2's lattice (a = 5.349 Å), and is 7.6 Å thick, with its lowest 60% of atoms held and Co and Si outermost. In rev-vdW-DF2 its surface energy is 16% above that of the lowest face that was tried, (111), at chemical potentials midway between those of the film's equilibria with its two neighbouring solids. In rev-vdW-DF2's tests of this slab with Cl, CO and an adatom, a finer k-mesh than the energies' moved an energy of adsorption by up to 0.03 eV (1.8%), a wider cell (where the site was the same) by 0.02 eV (1.3%), and more held layers by 0.03 eV (1.8%), where the percentages are of those energies' mean size.", "method": "Plane-wave PAW DFT. rev-vdW-DF2 made the structures and vibrations, from starts that learned potentials proposed, and r²SCAN+rVV10, optB88-vdW and RPBE are single points on those structures. optB88-vdW is close kin to rev-vdW-DF2, so their agreement shows little, and RPBE has no dispersion, so it binds large fragments too weakly. A star marks what is adsorbed. Each fragment is alone in its cell on a clean face, where a film that grows is crowded and rough. Energies are electronic, with no zero-point energy unless they say so. The slab is Co40Si80, with its lowest 72 atoms held, in a cell of 1.62 nm² by 25 Å, with a dipole correction. Its k-mesh is 2×2 shifted for structures and 2×2 shifted for energies, which are extrapolated from a Gaussian smearing of 0.2 eV. Each energy had a search for lower electronic states. rev-vdW-DF2's also tested for a magnet, and the other methods have spin only where it found one. Free molecules and solids were relaxed in rev-vdW-DF2 too, in cells and meshes of their own, and each method has one cutoff for them and the slab. Atoms count as bonded within 1.22 times the sum of their covalent radii plus 0.1 Å, and hollows of different stacking aren't told apart. Wavenumbers are with the slab held still, so by the reduced mass the stretch of a bond to one of its atoms is too low, by up to about half where that atom is much the lighter.", "search": "The learned potential PET-MAD relaxed 112 starts, which were made by docking it at random sites. It then tried 96 changes to the lowest. Another learned potential relaxed 144 more starts. DFT relaxed 5 of the proposed structures.", "known_errors": ["Against 9 binding energies of H, O and small molecules on Ru, Rh and Ir, derived from measurements, the mean absolute error was 0.33 eV (29% of the mean size) in rev-vdW-DF2, 0.49 (43%) in r²SCAN+rVV10, 0.33 (29%) in optB88-vdW and 0.29 (25%) in RPBE. In rev-vdW-DF2, all of them were too strong. RPBE's error is mostly that of NH₃ and two alkanes, which it binds too weakly or not at all. In rev-vdW-DF2, 7 differences between them of over 0.2 eV (0.61 on average) were 25% off, and 100% had the right sign. So rev-vdW-DF2 missed our pass mark (0.2 eV and 25%, with differences under 50% off and 85% right in sign). Trends between faces are barely tested. No measured case had a halogen, a precursor or a large ligand, or was on Mo or a compound.", "In all 26 whole reactions that were checked against tabulated enthalpies (of metal halides, carbonyls and RuO₄), all four methods put the way from the gaseous precursor to the film too far uphill, by a mean 1.6 to 1.9 eV a molecule (47% to 57% of the mean size). Their spread doesn't show this error, and how it's shared among the steps is unknown.", "A random 75 early fragments were searched again, about three times as hard and from another seed. In rev-vdW-DF2 that found a state over 0.1 eV lower (3% of a mean formation energy) in 6 of them, by at most 0.8 eV. The larger ones among them had had about 50 to 65 starts on PET-MAD, where later ones have 112."], "first_starts_that_became_something_else_on_PET-MAD": {"CoH(PF2)(PF3)2* + F*": 25, "CoH(PF2)2(PF3)* + 2 F*": 15, "CoH(PF3)2* + PF3*": 9, "CoH(PF2)(PF)(PF3)* + 3 F*": 7, "others": 19}, "formation_energy_eV": {"reaction": "Co(solid) + 9 HF(g) + 3 PH3(g) → CoH(PF3)3* + 8.5 H2(g)", "rev-vdW-DF2": -7.74, "r²SCAN+rVV10": -8.66, "optB88-vdW": -8.14, "RPBE": -4.73, "range": "3.93 eV, 54% of their mean size (0.92 eV without RPBE)", "signs": "agree"}, "in_rev-vdW-DF2": {"bonded": "Co to 2 Co and 2 Si; P to 1 Co; H to 1 Co", "bonds_to_the_slab_Å": {"Co1–Si(s)": [2.29, 2.3], "Co1–Co(s)": [2.54, 2.71], "P3–Co(s)": [2.13], "H14–Co(s)": [1.66]}, "own_bonds_Å": {"Co1–P3": 2.79, "F2–P3": 1.61, "P3–F4": 1.59, "P3–F5": 1.59, "Co1–P7": 2.09, "F6–P7": 1.57, "P7–F8": 1.58, "P7–F9": 1.58, "Co1–P11": 2.09, "F10–P11": 1.58, "P11–F12": 1.58, "P11–F13": 1.57, "Co1–H14": 1.58}, "bader_charge_e": -0.45, "bader_charges_e": {"Co1": -0.03, "F2": -0.81, "P3": 2.19, "F4": -0.8, "F5": -0.8, "F6": -0.78, "P7": 2.37, "F8": -0.8, "F9": -0.8, "F10": -0.8, "P11": 2.37, "F12": -0.8, "F13": -0.78}, "work_function_eV": {"clean": 5.1, "with_it": 5.4}, "d_band_centre_of_the_bonded_atoms_when_clean_eV": -1.15, "largest_move_of_a_slab_atom_Å": 0.27, "wavenumbers_cm-1": "15 38 42 45 48 72 86 91 104 104 118 146 187 188 200 203 206 213 257 314 316 340 351 355 365 379 393 486 490 502 600 710 769 783 799 814 816 823 827 864 1251 1423", "poses_and_their_eV_above_it_on_the_structures_mesh": [["Co to 2 Co and 2 Si; P to 1 Co; H to 1 Co", 0.0], ["Co to 2 Co and 2 Si; P to 1 Co; H to 1 Co", 0.15], ["Co to 2 Co and 2 Si; H to 1 Si", 0.68]], "structure_Å": "Co1 0.00 0.00 1.82; F2 2.46 3.57 2.59; P3 1.54 2.28 2.32; F4 2.36 1.41 3.37; F5 0.39 2.82 3.27; F6 -1.21 0.75 4.68; P7 -1.49 0.66 3.14; F8 -2.78 -0.26 3.21; F9 -2.25 2.04 2.98; F10 2.75 -1.29 2.98; P11 1.17 -1.18 3.10; F12 0.86 -2.73 3.07; F13 1.10 -0.98 4.66; H14 -0.90 -1.29 1.61; Co(s) 1.26 1.81 0.26; Co(s) -1.00 -1.40 -0.05; Si(s) 1.22 -0.55 -0.04; Si(s) -0.94 0.98 -0.03"}, "run_times": ["a search for a fragment's poses with the learned potential PET-MAD (134 atoms): 1,760 s on 16 vCPUs (AMD EPYC).", "relaxations with a learned potential, and not DFT (134 atoms): 41 s on one shared H100.", "rev-vdW-DF2 relaxation of a slab, 6 runs (120 to 134 atoms): 55 to 1,049 s each on 16 vCPUs (AMD EPYC, Intel Xeon).", "rev-vdW-DF2 single point on a slab, with a search for lower electronic states, 3 runs (120 to 134 atoms): 35 to 497 s each on 16 vCPUs (AMD EPYC).", "r²SCAN+rVV10 single point on a slab, with a search for lower electronic states, 2 runs (120 to 134 atoms): 199 to 339 s each on 16 vCPUs (AMD EPYC, Intel Xeon).", "optB88-vdW single point on a slab, with a search for lower electronic states, 2 runs (120 to 134 atoms): 44 to 53 s each on 16 vCPUs (AMD EPYC).", "RPBE single point on a slab, with a search for lower electronic states, 2 runs (120 to 134 atoms): 84 to 92 s each on 16 vCPUs (Intel Xeon).", "rev-vdW-DF2 force constants of an adsorbate by finite differences in the DFT code, 3 runs (134 atoms): 602 to 1,242 s each on 16 vCPUs (AMD EPYC, Intel Xeon)."]}